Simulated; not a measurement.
{"formula": "Sr2Re6S11", "space_group": "R-3c", "property": "effective masses", "method": {"name": "r²SCAN without spin–orbit coupling or phonons, as the bare bands' conductivity masses, averaged over each edge's carriers at 300 K", "program": "The DFT code and BoltzTraP2 26.3.1"}, "notes": ["A carrier's mass is the harmonic mean over directions.", "The distance to the next band is the least at one k-point, among the states within 0.1 eV of the edge.", "Spin–orbit coupling on its heavy atoms can change the masses markedly.", "Spin–orbit coupling splits a degenerate valence top, and can make the holes' density-of-states mass lighter.", "Coordinates of k are in the reciprocal axes of the conventional cell.", "The remaining notes are on the crystal's structure and ground state.", "The gap in r²SCAN is typically 20 to 30% too narrow, by our tests.", "With spin–orbit coupling a gap in r²SCAN is usually too narrow, so it needn't be nearer the real one than the gap without."], "caution": "Some of these results are doubtful; see the notes after them.", "structure": {"cell": {"a": 9.14, "c": 31.611}, "sites": [["Sr", "12c", 0, 0, 0.1896], ["Re", "36f", 0.0269, 0.176, 0.4659], ["S", "12c", 0, 0, 0.0925], ["S", "18e", 0.7435, 0, 0.25], ["S", "36f", 0.0062, 0.3896, 0.1969]], "relaxed_in": "r²SCAN", "starting_structure": "a calculated one from the Materials Project"}, "values": {"electron_mass_mₑ": 4.9, "electron_masses_by_direction_mₑ": {"in the ab plane": 5.3, "along c": 4.1}, "electron_density_of_states_mass_mₑ": 9.7, "effective_density_of_conduction_states_at_300_K_per_cm3": 7.6e+20, "conduction_bottom_at": "near k = (0.46, 0, 0.2)", "distance_to_the_next_conduction_band_eV": 0.0, "hole_mass_mₑ": 1.3, "hole_masses_by_direction_mₑ": {"in the ab plane": 1.2, "along c": 1.3}, "hole_density_of_states_mass_mₑ": 2.0, "effective_density_of_valence_states_at_300_K_per_cm3": 6.8e+19, "valence_top_at": "Γ", "distance_to_the_next_valence_band_eV": 0.0}, "ground_state": {"method": "r²SCAN", "program": "dft", "energy_above_hull_meV_per_atom": 0, "magnetic_order": "none"}, "notes_on_the_results": {"notes": ["Two bands meet at the valence top, to within 5 meV.", "The remaining notes are on the crystal's structure and ground state.", "The ground state's band edges weren't searched for again with spin–orbit coupling, so its gap with that may be too wide."], "on_the_method": {"known_error": "We have no test on bands as narrow as its electrons', whose masses depend strongly on the functional, and whose real carriers often hop as small polarons, while in our tests the holes' masses of nine semiconductors were 13% off HSE06's."}}, "run_times": {"this_property": ["r²SCAN single point with band energies, 5 runs (38 atoms, 16 k-points): from 16 s (bands at 16 k-points) to 4.0 min (bands at 320 k-points) on 16 vCPUs (AMD EPYC), summing to 8.7 min.", "r²SCAN single point with band energies (38 atoms, 16 k-points, bands at 1 k-point): 18 s on 4 vCPUs (AMD EPYC).", "BoltzTraP2, band interpolation and Boltzmann transport (38 atoms, 17 bands, 358 irreducible k-points): 4 s on 4 vCPUs (AMD EPYC).", "Together these used 2.3 vCPU-hours."]}}